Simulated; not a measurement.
{"formula": "NaCeP2Se6", "space_group": "P2_1/c", "property": "relaxed structure and ground state", "method": {"name": "optB86b-vdW", "program": "VASP 6.6.1", "in_general": "The crystal is relaxed with density functional theory in VASP, a plane-wave PAW code, using optB86b-vdW, a nonlocal van der Waals functional, with spin. DFT starts from a learned potential's guess (PET-MAD or PET-OMat) where that lies near the starting structure, and from the starting structure too where the guess goes far. A few collinear magnetic orders are tried wherever a moment survives, and the relaxation keeps the starting symmetry unless such an order lowers it. All this is at 0 K, for perfectly ordered crystals, without zero-point energy, spin–orbit coupling or a Hubbard U. VASP gives the energies, forces and stresses, and our own optimiser moves the atoms and the cell, with the stress corrected for the finite cutoff.", "caveats": ["A partly filled f shell can have several states, which VASP didn't search, so this one may not be the lowest. We haven't tested this functional against measurements on such crystals."]}, "notes": ["Ce's 4f electrons are in the valence. Functionals often place such levels poorly, and we haven't tested optB86b-vdW on them.", "A partly filled f shell can have several states, which VASP didn't search, so this one may not be the lowest. We haven't tested this functional against measurements on such crystals."], "caution": "Some of these results are doubtful; see the notes after them.", "structure": {"cell": {"a": 12.103, "b": 7.683, "c": 11.663, "beta": 111.72}, "sites": [["Na", "4e", 0.1426, 0.1069, 0.3758], ["Ce", "4e", 0.342, 0.6068, 0.5868], ["P", "4e", 0.192, 0.6133, 0.2466], ["P", "4e", 0.3198, 0.0997, 0.7482], ["Se", "4e", 0.084, 0.5009, 0.3432], ["Se", "4e", 0.1112, 0.7039, 0.0529], ["Se", "4e", 0.203, 0.2052, 0.1239], ["Se", "4e", 0.3104, 0.6757, 0.8527], ["Se", "4e", 0.4077, 0.1985, 0.9402], ["Se", "4e", 0.4512, 0.53, 0.1824]], "relaxed_in": "optB86b-vdW", "starting_structure": "a measured one from the Crystallography Open Database", "before_relaxation": {"space_group": "P2_1/c", "cell": {"a": 12.142, "b": 7.698, "c": 11.74, "beta": 111.55}, "sites": [["Na", "4e", 0.1402, 0.1071, 0.3767], ["Ce", "4e", 0.3431, 0.6059, 0.5885], ["P", "4e", 0.1934, 0.6123, 0.249], ["P", "4e", 0.3186, 0.0991, 0.7478], ["Se", "4e", 0.0863, 0.5017, 0.3432], ["Se", "4e", 0.1132, 0.7015, 0.0594], ["Se", "4e", 0.2031, 0.2074, 0.1269], ["Se", "4e", 0.3101, 0.6794, 0.8541], ["Se", "4e", 0.4062, 0.1951, 0.9365], ["Se", "4e", 0.4485, 0.5257, 0.182]]}}, "values": {"volume_Å3_per_atom": 25.19, "density_g_per_cm3": 4.61, "formation_energy_eV_per_atom": -0.745, "band_gap_eV": 0.2, "least_direct_gap_eV": 0.2, "magnetic_order": "ferromagnetic", "net_spin_moment_μB_per_formula_unit": 1.0, "largest_atomic_spin_moment_μB": 0.99}, "measured": ["Measured at an unlisted temperature: a = 12.142 Å, b = 7.698 Å, c = 11.740 Å and β = 111.55° (Aitken et al., Inorganic Chemistry, 2001; COD 4317421). The relaxed volume is 1.3% smaller. In the measured cell, the relaxed fractional coordinates put every atom within 0.08 Å of its measured place."], "notes_on_the_results": {"notes": ["Relaxed NaCeP₂Se₆: space group P2_1/c, 40 atoms in the primitive cell, 25.19 Å³ per atom, 4.61 g/cm³", "Neighbours: Na has 8 Se at 3.05 to 3.55 Å [1 more Se at 4.24 Å]. Ce has 9 Se at 3.04 to 3.45 Å. P1 and P2 have 3 Se at 2.19 to 2.24 Å and 1 P at 2.25 Å. Se1 has 1 P at 2.19 Å, 2 Na at 3.09 and 3.10 Å and 1 Ce at 3.45 Å. Se2 and Se3 have 1 P at 2.20 to 2.22 Å, 1 Ce at 3.04 to 3.05 Å and 2 Na at 3.07 to 3.55 Å. Se4 and Se5 have 1 P at 2.21 to 2.23 Å, 1 Na at 3.05 to 3.36 Å and 2 Ce at 3.10 to 3.30 Å. Se6 has 1 P at 2.24 Å and 2 Ce at 3.10 and 3.11 Å. The shortest Ce–P distance is 3.70 Å and Na–P 3.76 Å.", "Formation energy: −0.745 eV per atom, from bcc Na (space group Im-3m), fcc Ce (space group Fm-3m), black P (space group Cmce; measured enthalpies usually start from red P or else from white P, which lies higher) and trigonal Se (space group P3_121).", "Magnetism: undecided, since the lowest states are too close to rank with confidence. One has opposed spins and no net moment, and the results here are for another, which is ferromagnetic, with a net moment of 1.00 μB per formula unit (μ₀M = 0.046 T). The pairs that Se bridges at over 140° are Ce–Se–Ce at 6.23 Å (153°). The moments within atomic spheres, whose radii are about 0.4 of each atom's shortest bond and so grow with it, are Ce 0.99 μB.", "This is the lowest state found from eight collinear starts. On the structure relaxed from parallel spins, rougher runs with fewer k-points give the states these energies in meV per Ce, by the share of Ce–Ce pairs that are opposed: none at 5.21 Å, none at 5.75 Å, none at 6.23 Å and all at 7.93 Å, −0.2; parallel, 0; none at 5.21 Å, half at 5.75 Å, half at 6.23 Å and none at 7.93 Å, +0.4; all at 5.21 Å, none at 5.75 Å, all at 6.23 Å and all at 7.93 Å, +0.7. The differences below zero are too small for those runs to tell, and weren't followed up. The list leaves out further states, from +0.9 up.", "Band gap (optB86b-vdW): 0.20 eV, direct, at a point near k = (0, 0.32, 0). Both edges belong to the majority spin. The valence bands are as high at a point near k = (0.5, 0.17, 0), to within 0.01 eV. Here k is in the reciprocal axes of the conventional cell."]}, "run_times": {"this_calculation": ["The learned potential PET-MAD, first guess at the structure, which DFT may not use (40 atoms): 13 s on 4 vCPUs (Intel Xeon).", "VASP, optB86b-vdW single point, 14 runs: from 3.3 min (40 atoms, 12 k-points, light settings) to 34 min (40 atoms, 32 k-points, spin-polarised) on 32 vCPUs, summing to 3.4 h.", "The learned potential PET-OMat, finite-difference Hessian to precondition DFT's relaxation (40 atoms): 14 s on 4 vCPUs (AMD EPYC).", "VASP, optB86b-vdW relaxation (40 atoms, 12 k-points, spin-polarised, 6 steps): 83 min on 32 vCPUs (Intel Xeon).", "VASP, optB86b-vdW single point with band energies (40 atoms, 24 k-points, bands at 84 k-points, spin-polarised): 52 min on 32 vCPUs (AMD EPYC).", "Together these used 180 vCPU-hours."]}}